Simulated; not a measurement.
{"formula": "Tl2PbUBr8", "space_group": "P-1", "property": "magnetic ground state among collinear orders", "method": {"name": "r²SCAN+U (U = 1 eV on uranium)", "program": "dft", "known_error": "On oxides and halides of Ce and uranium we have tested it on only two measured magnets, which are too few to give its error."}, "notes": ["The moments are spins alone, and a site's is that within a sphere whose radius is about 0.4 of its atom's shortest bond.", "A label such as Br1 counts that element's sites, in the structure's order.", "The values with spin–orbit coupling rest on a further run, with no atom moved and the spins started along c. All the others leave it out. A small change in an actinide's spin doesn't show that the coupling matters little.", "The moments on uranium are the spins alone, without the orbital moment, which opposes the spin and is usually as large or larger. The real moments on uranium, and their order, may be quite different, or they may vanish.", "Without spin–orbit coupling, the gap in r²SCAN+U of a compound of Pb, Bi or Po can be far wider than the real one, as it is in PbTe and Bi₂Te₃.", "With spin–orbit coupling a gap in r²SCAN+U is usually too narrow, so it needn't be nearer the real one than the gap without."], "caution": "Some of these results are doubtful; see the notes after them.", "structure": {"cell": {"a": 7.307, "b": 8.011, "c": 8.897, "alpha": 74.88, "beta": 72.97, "gamma": 73.8}, "sites": [["Tl", "2i", 0.4348, 0.3752, 0.2764], ["Pb", "1a", 0, 0, 0], ["U", "1b", 0, 0, 0.5], ["Br", "2i", 0.1721, 0.6458, 0.5557], ["Br", "2i", 0.2118, 0.6257, 0.0236], ["Br", "2i", 0.2497, 0.0742, 0.6535], ["Br", "2i", 0.2632, 0.0489, 0.1957]], "relaxed_in": "r²SCAN+U (U = 1 eV on uranium)", "starting_structure": "a calculated one from the Alexandria database"}, "values": {"magnetic_order": "ferromagnetic", "kind_of_order_is_decided_in_this_method": false, "net_moment_μB_per_formula_unit": 2.0, "magnetisation_T": 0.05, "site_moments_μB": {"U": 1.96, "Br1": -0.04}, "with_spin_orbit": {"sizes_of_spin_moments_μB": {"U": 1.85}, "net_spin_moment_μB_per_formula_unit": 1.9}, "without_it_on_the_same_k_points": {"sizes_of_spin_moments_μB": {"U": 1.96}, "net_spin_moment_μB_per_formula_unit": 2.0}, "list_of_orders": [{"order": "spins opposed in none of the U–U pairs at 7.31 Å, all at 8.01 Å and none at 8.90 Å", "energy_meV_per_magnetic_atom": -6.1}, {"order": "spins opposed in all of the U–U pairs at 7.31 Å, none at 8.01 Å and all at 8.90 Å", "energy_meV_per_magnetic_atom": -1.3}, {"order": "spins opposed in all of the U–U pairs at 7.31 Å, all at 8.01 Å and none at 8.90 Å", "energy_meV_per_magnetic_atom": -0.4}, {"order": "parallel spins", "energy_meV_per_magnetic_atom": 0}]}, "ground_state": {"method": "r²SCAN+U", "program": "dft", "energy_above_hull_meV_per_atom": 42}, "notes_on_the_results": {"notes": ["By their coarse meshes of k-points, the list's energies can be several meV off.", "The crystal's relaxation moved far from the starting structure.", "The crystal's relaxation began in space group P2/m with 12 atoms in the primitive cell, and didn't keep that symmetry.", "The magnetic order is undecided, since the lowest states are too close to rank with confidence. One of them has opposed spins and no net moment, and the values are for another.", "This is the lowest state found from 13 collinear starts. The list's distances and energies, per U, are from rougher runs with fewer k-points, on the structure relaxed from parallel spins. With the full k-points, and relaxed only where that promised a gain, the best other state lies within 0.1 meV per U of it. The list leaves out further states, from +0.6 up.", "The electrons with a U may settle in several states, and this is the lowest that a search found in this cell. The orbitals with a U have less symmetry than the starting structure, and the atoms were free to follow. An order of f orbitals can distort a crystal far more here than it really does."]}}